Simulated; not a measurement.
{"formula": "ZrO2", "space_group": "P4_2/nmc", "property": "point defect", "of": {"defect": "interstitial Au"}, "method": {"name": "HSE06 supercell at one k-point, with the atoms relaxed from where r²SCAN left them after a search in PBEsol, and corrected for its size", "program": "VASP 6.6.1, with our DFT code for the band gap and the permittivities, and pydefect 0.10.1 for the correction", "known_error": "Twelve levels of V to Ni in five semiconductors, none an oxide or halide, lay 0.2 eV too near the valence band on average and up to 0.75; those tests had no relaxation in the hybrid and no 4d or 5d guest. This method failed a later check on impurities of many sorts, though it would have passed without the cases in Ge. It missed 11 of 52 measured levels, and we allowed at most a fifth. With each missed one put at a band edge, it was off by 17% of the gap on average, and a guess of mid-gap by 24%. That leaves out 54 more, which it hadn't settled or hadn't been run for. Of the 33 in hosts other than Ge it missed 2, and was off by 9%, against that guess's 24%."}, "notes": ["Charges from +4 to −3 were calculated, in a supercell of 60 atoms whose images lie 9.6 Å apart. There, at one mean-value k-point, away from Γ, VASP relaxed 20 defect structures with PBEsol, and then, with r²SCAN, the best at each charge that the defect held. A relaxation stops, often at its first step in the second functional, once it is predicted to gain under 4 meV more in the first or 8 meV in the second, and that gain is counted. One that runs out of steps may have up to 50 meV left. The size correction (after Kumagai and Oba) uses a static permittivity of 18 to 75 by axis.", "Spin–orbit coupling is left out, though it is strong in the 5d shell of Au, so any level or spin that involves that shell is less sure.", "The remaining notes are on the crystal's structure and ground state.", "The gap in r²SCAN is typically 20 to 30% too narrow, by our tests."], "caution": "Some of these results are doubtful; see the notes after them.", "structure": {"origin_choice": 2, "cell": {"a": 3.601, "c": 5.228}, "sites": [["Zr", "2a", 0.75, 0.25, 0.75], ["O", "4d", 0.25, 0.25, 0.0532]], "relaxed_in": "r²SCAN", "starting_structure": "a calculated one from the Materials Project"}, "values": {"stable_charges": null, "transition_levels": null}, "ground_state": {"method": "r²SCAN", "program": "our DFT code", "energy_above_hull_meV_per_atom": 27, "magnetic_order": "none"}, "notes_on_the_results": {"notes": ["The defect's levels aren't settled, since at a charge of −2 and −3 the whole cell rearranged. Started from the same rearrangement, the perfect supercell gains nothing that matters in PBEsol, so the rearrangement is the defect's own, and reaches too far for this cell. The study goes on without counting those runs of the defect, so none of the numbers below is settled. That leaves no calculated state at a charge of −2, though one there may be stable. It may lie far lower, so any formation energy below may be far too high, and any charge beyond those that were calculated is a guess.", "VASP then relaxed the perfect cell and nine of the defect's structures in HSE06, on the same lattice. The perfect cell's atoms hardly moved. The valence-band top is the perfect cell's highest level, moved by r²SCAN's step from its k-point to the true top. The gap of 5.72 eV is HSE06's by our DFT code on r²SCAN's structure, plus the 0.01 eV by which relaxing widened it at the cell's k-point.", "As the Fermi level rises through the gap, the defect's charge goes from +4 to +3, then +1, then −1, then −3. (+4/+3) lies 1.01 eV above the valence-band top and 4.71 eV below the conduction-band bottom. (+3/+1) lies 2.02 eV above the valence-band top and 3.70 eV below the conduction-band bottom. It takes more than one electron at once (negative U), and there the charge +2 lies 0.16 eV higher. (+1/−1) lies 3.86 eV above the valence-band top and 1.86 eV below the conduction-band bottom. It takes more than one electron at once (negative U), and there the charge 0 lies 0.49 eV higher. (−1/−3) isn't settled: at a charge of −2, a state that holds its hole may be missing. Whatever that state's energy, the charges −1 and −3 cross 5.43 eV above the valence-band top and 0.29 eV below the conduction-band bottom. The charge of −1 may not be stable at all, since the state at a charge of −2 may lie lower.", "Counting from the valence-band top, the study from r²SCAN's energies, in HSE06's gap of 5.71 eV on r²SCAN's structure, has (+4/+3) at 1.22 eV; (+3/+1) at 2.04 eV; (+1/−1) at 3.74 eV; (−1/−3) unsettled at 5.43 eV.", "At a charge of +3, it has 4 O at 1.95 to 2.00 Å. At a charge of +4, with one unpaired electron and 81% of the atoms' spin on one Au and two O, it has 6 O at 1.96 to 2.25 Å. At a charge of +1, it has 8 O at 2.28 to 2.46 Å and 4 Zr at 2.75 Å. At a charge of −1, it has 7 O at 2.40 to 2.92 Å and 3 Zr at 2.55 to 2.59 Å, and one O atom has moved 2.0 Å away from it. At a charge of −3, it has 8 O at 2.31 to 2.80 Å and 4 Zr at 2.62 to 2.82 Å, and one O atom has moved 1.2 Å away from it.", "The defect's own relaxation in HSE06 gained 0.03 eV at +4, 0.04 eV at +3, 0.02 eV at +2, 0.01 eV at +1, 0.02 eV at 0, 0.03 eV at −1 and 0.07 eV at −3.", "At a charge of −1 the defect can capture a hole from the valence-band top, which frees 3.37 eV. Its luminescence isn't settled, since its levels aren't, so these numbers are only for information. The atoms then move, by 10.4 amu^½ Å in mass-weighted distance, and give 1.45 eV to phonons, so the emission peaks at 1.91 eV. Of that relaxation, 0.37 eV is the correction for the cell's size, mostly for the ions' polarisation beyond it. The motion and its forces are only those within the cell. By the forces that set off that motion, the phonons' mean energy is 39 meV, and so the Huang–Rhys factor is 37. That makes the band 0.56 eV wide at half its height in the cold, and 0.70 eV at 300 K. The two states' parabolas cross 0.63 eV up, which is the classical barrier to capture without light. Any error in HSE06's gap passes into these energies. This capture is at the level (0/−1), 3.37 eV above the valence-band top and 2.35 eV below the conduction-band bottom. That isn't among the levels above, since the state at a charge of 0 misses being stable by 0.49 eV where it comes nearest. In that state, with one unpaired electron and 44% of the atoms' spin on one Au and one O, it has 8 O at 2.30 to 2.74 Å and 3 Zr at 2.58 to 2.66 Å, and one O atom has moved 0.9 Å away from it.", "At a charge of −2 and −3 at least one starting structure didn't settle, or rearranged the whole cell, and is left out. Where Au has a partly filled d or f shell, its levels are less sure, since its starting structures and spins come from semilocal functionals, and a hybrid too can misplace such a shell.", "These further numbers aren't settled. States at a charge of −2 and −3 aren't counted, since the whole cell rearranged before the hybrid's own relaxation. If they are counted, then by HSE06's own states, at +4, +3, +2, +1, 0, −1, −2 and −3, (−1/−2) lies 0.58 eV below the conduction-band bottom, and (−2/−3) lies 0.36 eV below the conduction-band bottom.", "No charge more positive than +4 was calculated, though it may reach one, so a level may be missing. Each charge's spin was chosen at a k-point that splits degenerate levels, and in PBEsol unless another came close there, so a higher one may be the true one. Only its likeliest places were calculated, so a lower one may have been missed. At a charge of −1 it has pushed one O so far that it may have taken that atom's site, and left that atom as the interstitial. The two may then cost less apart. Only the nearest neighbours are listed, so longer bonds may be left out.", "No functional gave this defect settled charges or levels, so there are none to compare.", "Across a series of dopants between the atoms in this crystal, r²SCAN, HSE06 and DD-RSH-CAM mostly agree on the trend of the levels that all three give as values. Among 11 dopants, 33 pairs of those levels have the same charges and lie at least 5% of the gap apart in some functional, and all three put 28 of these pairs in the same order. That leaves out any level that one of them doesn't settle, on which they may agree less. On whether a dopant can turn positive, negative, both or neither anywhere in the gap, they agree for 10 of the 11 whose stable charges all three give.", "The remaining notes are on the crystal's structure and ground state.", "The crystal lies 27 meV per atom above another structure of this formula, a measured one (COD 2300296) in space group P2_1/c."]}, "run_times": {"this_property": ["Our DFT code, r²SCAN single point (6 atoms, 150 k-points): 6 s on 4 vCPUs (Intel Xeon).", "Our DFT code, HSE06 single point with band energies (6 atoms, 72 k-points, bands at 4 k-points): 11 s on 16 vCPUs (AMD EPYC).", "Our DFT code, r²SCAN single point with band energies (6 atoms, 256 k-points, bands at 4 k-points): 9 s on 4 vCPUs (Intel Xeon).", "Our DFT code, r²SCAN DFPT Γ-point phonons, permittivity and Born charges with their ground state (6 atoms, 150 k-points, further k-points of its own for the field's response): 19 s on 4 vCPUs (AMD EPYC).", "pydefect, finite-size charge corrections, 35 runs: 2 to 3 s each on 4 vCPUs, summing to 83 s.", "Its runs, timed or not, include those on the perfect crystal, and the semilocal search for the defect's structures."]}}